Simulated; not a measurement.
{"formula": "Ba3Co10O17", "space_group": "R-3m", "property": "vacancy", "of": {"defect": "Ba vacancy", "charge": 0}, "method": {"name": "r²SCAN+U (U = 2.3 eV on Co) supercell, relaxed in a fixed cell", "program": "dft", "known_error": ""}, "notes": ["An element's sites are numbered in the order in which the structure lists them.", "The remaining notes are on the crystal's structure and ground state.", "r²SCAN+U can choose the wrong magnetic order, or give one to a crystal that really has none."], "caution": "Some of these results are doubtful; see the notes after them.", "structure": {"cell": {"a": 5.683, "c": 35.786}, "sites": [["Ba", "3a", 0, 0, 0], ["Ba", "6c", 0, 0, 0.3995], ["Co", "3b", 0, 0, 0.5], ["Co", "6c", 0, 0, 0.0878], ["Co", "6c", 0, 0, 0.2317], ["Co", "6c", 0, 0, 0.3045], ["Co", "9d", 0.5, 0, 0.5], ["O", "6c", 0, 0, 0.1404], ["O", "9e", 0.5, 0, 0], ["O", "18h", 0.153, 0.847, 0.1971], ["O", "18h", 0.1518, 0.8482, 0.7347]], "relaxed_in": "r²SCAN+U (U = 2.3 eV on Co)", "starting_structure": "a measured one from the Crystallography Open Database"}, "values": {"formation_energy_with_its_atom_put_in_its_element_eV": null, "element_as": null, "change_of_net_moment_muB": null}, "ground_state": {"method": "r²SCAN+U", "program": "dft", "energy_above_hull_meV_per_atom": 43, "magnetic_order": "ferromagnetic", "kind_of_order_is_decided_in_this_method": false}, "notes_on_the_results": {"notes": ["Those differ slightly, which adds to the error of any difference between the runs, and can by itself fail a check.", "Its energy isn't settled. Its run on the final, finer k-points didn't finish, which leaves only its energy on the relaxation's. In a supercell of 90 atoms that repeats every 9.8 Å, the calculation gave 6.87 eV for the vacancy on Ba1, against bcc Ba (space group Im-3m). The cell's net moment changed by +12.15 μB. A lone vacancy's energy in this crystal may be very different, so nothing here counts as a value. A learned potential (PET-OMat) gave DFT its first guess.", "The remaining notes are on the crystal's structure and ground state.", "The magnetic order is undecided, since a search that included doubled cells couldn't be completed, and an order in one may lie lower.", "The ground state's Fermi level lies about 1.5 eV below a gap of about 0.3 eV, with 3 holes between them for every 30 atoms.", "The crystal comes out as a metal with its U, which suits insulators: a U favours moments, and an order of charges or orbitals that would open a gap can be missed."]}, "run_times": {"this_property": ["The learned potential PET-OMat, relaxations of a supercell with a vacancy (89 atoms, 2 defect positions): 67 s on 16 vCPUs (AMD EPYC).", "r²SCAN+U relaxation in a fixed cell, 3 runs (18 k-points, spin-polarised): from 4.0 min (90 atoms, 5 steps) to 43 min (89 atoms, 19 steps) on 16 vCPUs (AMD EPYC), summing to 56 min.", "r²SCAN+U single point, 3 runs (spin-polarised): from 32 s (30 atoms, 54 k-points) to 12 min (89 atoms, 18 k-points) on 16 vCPUs (AMD EPYC), summing to 20 min.", "r²SCAN+U single point, with its SCF unconverged (89 atoms, 18 k-points, spin-polarised): 18 min on 16 vCPUs (AMD EPYC).", "r²SCAN+U single point, with its SCF unconverged, 2 runs (89 atoms, 168 k-points, spin-polarised): 64 min to 3.1 h each on 32 vCPUs.", "r²SCAN+U single point (89 atoms, 18 k-points, spin-polarised): 62 min on 32 vCPUs (Intel Xeon).", "r²SCAN+U single point, out of memory (89 atoms, 168 k-points, spin-polarised): 57 s on 32 vCPUs (Intel Xeon).", "Together these used 192 vCPU-hours.", "Its runs, timed or not, include those on the perfect crystal, but not any shared ones behind its element's energy."]}}